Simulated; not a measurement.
{"material": "amorphous Hf₅₀Al₁₈Si₁₈Zr₁₄ oxynitride with 44% N", "family": "amorphous high-κ oxides", "design": {"base": "Hf", "second": "Al", "second_percent": 18, "third": "Zr", "third_percent": 14, "fourth": "Si", "fourth_percent": 18, "nitrogen": 44}, "nominal_atomic_percent": {"Al": 7.02, "Hf": 19.49, "N": 26.85, "O": 34.17, "Si": 7.02, "Zr": 5.46}, "method": "One cell of this glass, which learned potentials quenched from the melt and DFT then relaxed. One cell's values scatter about the glass's. Springs kept the hot anions from pairing. So fast a quench leaves more disorder than a real glass has, and the composition may really crystallise or unmix. VASP then calculated the cells in r²SCAN+rVV10 at one k-point, without spin. A cell counts as relaxed if no force is over 0.15 eV/Å. A learned potential proposes how the ions follow a strain or a field, and directions in which it slides are pinned. That can leave one cell's modulus a fifth too high. The moduli are Voigt's averages, an upper bound. Neighbours are counted within 1.32 times the cation's usual distance to its three nearest anions, and their means are over the cations. The mean bond length averages each kind of bond's median. The formation energy is from the elements' crystals and molecules, whose runs had their own cutoff and k-meshes, with no correction. The electrons' responses are plain r²SCAN's. The spectrum is of independent electrons on a finer mesh, with the empty bands raised by HSE06's shift. Tauc's line is fitted where α is 30,000 to 200,000 per cm, and no gap is given where it ends well below the cells' lowest transitions. The index is at 633 nm, from ε∞ in a finite field, with that spectrum's dispersion.", "check_against_measurements": {"summary": "Against measurements on dense films and bulk glasses of oxides and oxynitrides, this method's mean error, and its root-mean-square error in a change, were: density 1% low and 5% (45 cases); Young's modulus 18% low and 21% (29 cases); index 1% high and 3% (34 cases); dielectric constant κ 3% low and 37% (76 cases); Tauc gap 13% low and 23% (31 cases, and 1 with no value). Over amorphous materials of all sorts, they were 1% high and 2% for 50 bond lengths, and 1% high and 13% for 53 coordination numbers. No formation energy or thermal conductivity was compared.", "properties": {"density": {"bar": "met", "least_change_taken_as_resolved": "12%"}, "Young's modulus": {"bar": "missed, with an error in a change of 21% (23% among films), against a bar of 11% and 64% for predicting no change", "least_change_taken_as_resolved": "26%"}, "refractive index": {"bar": "missed, with an error in a change of 4.1% among films, against a bar of 3.5% and 19% for predicting no change", "least_change_taken_as_resolved": "7%"}, "dielectric constant κ": {"bar": "missed, with an error in a change of 37% (45% among films), against a bar of 15% and 90% for predicting no change", "least_change_taken_as_resolved": "57%"}, "Tauc gap": {"bar": "missed, with an error in a change of 23%, against a bar of 9% and 39% for predicting no change", "least_change_taken_as_resolved": "26%"}, "mean bond length": {"bar": "missed, with an error in a change of 2.7% among films, against a bar of 2% and 22% for predicting no change", "least_change_taken_as_resolved": "4%"}, "mean coordination number": {"bar": "missed, with an error in a change of 13% (15% among films), against a bar of 10% and 69% for predicting no change", "least_change_taken_as_resolved": "17%"}}}, "atoms_in_the_cell": {"Al": 7, "Hf": 20, "N": 27, "O": 34, "Si": 7, "Zr": 5}, "density_g_per_cm3": 7.326, "youngs_modulus_gpa": 121.926, "mean_coordination": 5.359, "mean_bond_length_angstrom": 2.037, "formation_energy_ev_per_atom": -2.55, "static_dielectric_constant": 20.846, "refractive_index": 2.279, "tauc_gap_ev": 3.488, "bulk_modulus_gpa": 122.789, "shear_modulus_gpa": 45.682, "electronic_dielectric_constant": 4.935, "hse06_gap_between_levels_at_gamma_ev": 3.613, "failures": [], "structure_from_the_learned_potential": {"cubic_cell_side_angstrom": 10.684, "positions_angstrom": {"Al": [[8.963, 5.979, 3.447], [9.091, 5.727, 6.533], [0.025, 2.574, 9.648], [7.712, 8.091, 4.625], [4.541, 6.177, 0.417], [5.97, 9.641, 7.268], [2.066, 10.538, 3.612]], "Hf": [[5.79, 4.472, 7.593], [3.34, 5.385, 5.213], [9.328, 3.523, 1.68], [3.071, 4.591, 9.236], [1.507, 5.947, 2.396], [1.145, 0.478, 0.931], [9.327, 0.5, 4.044], [3.433, 1.128, 9.258], [8.641, 9.957, 8.852], [6.697, 7.717, 1.831], [2.341, 8.196, 0.115], [5.569, 9.705, 10.417], [3.943, 8.453, 3.156], [9.821, 8.306, 1.263], [3.767, 1.354, 5.749], [8.295, 0.406, 1.058], [7.319, 6.985, 9.068], [0.84, 3.936, 7.093], [10.655, 8.223, 4.762], [6.685, 2.149, 9.873]], "N": [[8.092, 9.202, 0.372], [8.087, 4.295, 3.604], [5.128, 6.034, 6.454], [5.309, 9.313, 1.864], [6.078, 5.701, 1.556], [2.751, 4.985, 7.188], [6.156, 0.806, 0.663], [7.522, 0.662, 3.017], [9.48, 7.889, 8.663], [8.433, 1.933, 5.277], [8.501, 7.623, 2.733], [9.054, 6.813, 5.113], [8.401, 1.096, 9.759], [10.273, 2.675, 3.551], [1.266, 1.038, 9.629], [3.247, 7.027, 1.724], [7.312, 3.436, 0.879], [10.681, 2.212, 7.708], [5.972, 7.602, 3.836], [8.338, 6.161, 10.639], [1.178, 4.084, 9.311], [2.556, 0.843, 7.328], [2.033, 3.841, 2.4], [3.353, 6.611, 9.634], [6.02, 5.193, 9.543], [3.792, 0.043, 4.112], [3.607, 7.564, 5.125]], "O": [[10.254, 1.84, 0.864], [7.154, 2.97, 7.99], [10.425, 5.559, 7.686], [9.643, 3.9, 10.354], [0.646, 6.817, 0.456], [10.639, 10.122, 7.818], [1.618, 8.235, 8.791], [5.41, 0.273, 6.184], [2.975, 1.834, 0.61], [0.597, 9.364, 0.177], [9.985, 10.297, 2.141], [2.329, 9.626, 2.093], [0.638, 10.189, 4.578], [4.641, 4.751, 3.913], [5.424, 0.533, 8.866], [2.047, 2.894, 5.049], [4.671, 2.583, 2.401], [3.824, 4.396, 0.574], [7.672, 10.555, 7.217], [6.795, 8.966, 8.773], [3.521, 9.872, 10.244], [1.607, 1.341, 2.847], [4.368, 2.962, 8.912], [0.504, 7.762, 2.903], [4.444, 8.771, 7.692], [10.165, 5.272, 2.29], [9.802, 4.253, 5.76], [1.556, 5.846, 4.375], [5.2, 2.862, 6.118], [6.541, 8.352, 6.094], [7.628, 5.668, 7.494], [8.917, 9.407, 4.883], [0.871, 7.932, 6.539], [5.738, 7.602, 10.57]], "Si": [[5.322, 7.373, 5.431], [9.097, 3.315, 4.624], [0.239, 8.46, 7.966], [7.031, 5.028, 0.254], [3.342, 3.152, 1.531], [0.943, 0.847, 7.957], [1.309, 2.8, 3.551]], "Zr": [[5.525, 0.562, 2.611], [6.937, 1.626, 6.531], [10.302, 5.715, 9.724], [3.159, 7.374, 7.583], [6.114, 4.115, 2.837]]}}, "structure_relaxed_by_dft": {"cubic_cell_side_angstrom": 10.653, "positions_angstrom": {"Al": [[8.938, 5.955, 3.442], [9.069, 5.699, 6.528], [10.628, 2.54, 9.603], [7.708, 8.067, 4.598], [4.521, 6.165, 0.433], [5.979, 9.603, 7.244], [2.057, 10.493, 3.589]], "Hf": [[5.743, 4.441, 7.558], [3.312, 5.37, 5.196], [9.298, 3.523, 1.671], [3.056, 4.576, 9.222], [1.509, 5.946, 2.39], [1.13, 0.491, 0.931], [9.323, 0.464, 4.041], [3.423, 1.121, 9.246], [8.635, 9.943, 8.827], [6.691, 7.714, 1.802], [2.326, 8.205, 0.137], [5.547, 9.678, 10.353], [3.945, 8.44, 3.166], [9.789, 8.255, 1.255], [3.767, 1.318, 5.723], [8.276, 0.419, 1.06], [7.282, 6.96, 9.032], [0.849, 3.91, 7.056], [0.016, 8.147, 4.749], [6.651, 2.182, 9.833]], "N": [[8.061, 9.18, 0.367], [8.062, 4.283, 3.602], [5.145, 5.969, 6.375], [5.273, 9.288, 1.826], [6.057, 5.697, 1.563], [2.776, 4.954, 7.177], [6.112, 0.828, 0.636], [7.499, 0.646, 3.013], [9.457, 7.849, 8.653], [8.395, 1.907, 5.239], [8.478, 7.598, 2.734], [9.051, 6.786, 5.103], [8.38, 1.119, 9.72], [10.236, 2.661, 3.544], [1.242, 1.035, 9.594], [3.244, 7.015, 1.725], [7.282, 3.426, 0.898], [10.623, 2.192, 7.652], [5.956, 7.621, 3.817], [8.32, 6.141, 10.617], [1.156, 4.056, 9.272], [2.556, 0.841, 7.309], [2.016, 3.846, 2.424], [3.332, 6.593, 9.61], [5.995, 5.154, 9.524], [3.783, 10.649, 4.098], [3.599, 7.55, 5.15]], "O": [[10.211, 1.842, 0.872], [7.133, 2.978, 7.943], [10.42, 5.558, 7.654], [9.589, 3.876, 10.313], [0.652, 6.796, 0.458], [10.605, 10.079, 7.783], [1.619, 8.24, 8.791], [5.398, 0.248, 6.156], [2.94, 1.855, 0.601], [0.563, 9.352, 0.17], [9.939, 10.277, 2.143], [2.314, 9.606, 2.055], [0.654, 10.124, 4.566], [4.592, 4.772, 3.854], [5.42, 0.531, 8.806], [2.011, 2.918, 5.068], [4.633, 2.574, 2.42], [3.811, 4.389, 0.59], [7.676, 10.511, 7.179], [6.805, 8.944, 8.747], [3.499, 9.863, 10.209], [1.62, 1.343, 2.851], [4.373, 2.949, 8.896], [0.521, 7.762, 2.864], [4.456, 8.755, 7.718], [10.137, 5.268, 2.275], [9.765, 4.221, 5.761], [1.508, 5.907, 4.389], [5.18, 2.841, 6.068], [6.54, 8.303, 6.089], [7.604, 5.643, 7.476], [8.921, 9.355, 4.877], [0.907, 7.895, 6.541], [5.73, 7.574, 10.519]], "Si": [[5.325, 7.336, 5.403], [9.061, 3.294, 4.617], [0.241, 8.424, 7.953], [7.003, 5.015, 0.266], [3.318, 3.15, 1.549], [0.938, 0.842, 7.922], [1.29, 2.795, 3.558]], "Zr": [[5.511, 0.561, 2.584], [6.928, 1.602, 6.519], [10.282, 5.69, 9.685], [3.139, 7.391, 7.57], [6.091, 4.104, 2.838]]}}, "run_times": ["melt and quench on the learned potential PET-MAD-S 1.6 (with VASP's single points, to correct its pressure), 6 runs (100 to 103 atoms): 6,364 to 9,401 s each on 4 vCPUs (AMD EPYC).", "r²SCAN+rVV10 relaxation in VASP, 6 runs (100 to 103 atoms): 352 to 810 s each on 16 vCPUs (AMD EPYC, Intel Xeon).", "r²SCAN response to a field in VASP, 4 runs (100 atoms): 1,444 to 1,618 s each on 16 vCPUs (AMD EPYC).", "r²SCAN+rVV10 force constants in VASP, 4 runs (100 atoms): 564 to 887 s each on 16 vCPUs (AMD EPYC, Intel Xeon).", "r²SCAN+rVV10 elastic constants in VASP, 6 runs (100 to 103 atoms): 844 to 1,278 s each on 16 vCPUs (AMD EPYC, Intel Xeon).", "HSE06 levels in VASP, 4 runs (100 atoms): 201 to 296 s each on 16 vCPUs (AMD EPYC).", "r²SCAN optical spectrum in VASP, 4 runs (100 atoms): 630 to 941 s each on 16 vCPUs (AMD EPYC, Intel Xeon)."]}